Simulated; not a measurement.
{"material": "amorphous SiO₂/largely crystalline HfO₂ with an oxide layer of 75% Ac and 25% Pb", "family": "dipole layers between amorphous silica and largely crystalline hafnia", "design": {"dopant": "Pb", "codopant": "Ac", "share": 75}, "added_cations_1e14_per_cm2": {"Ac": 5.44, "Pb": 1.81}, "method": "Learned potentials made this structure. NEP89 quenched the two films, and PET-MAD relaxed them, and then, with every mass set to 25 u, melted the middle of the stack at 5000 K, held it at 3200 K for 4.5 ps, cooled it to 1400 K in 9 ps and then to 100 K, and relaxed it. r²SCAN at 500 eV (PAW, Γ point, dipole correction) then relaxed it for up to 12 steps, towards 0.12 eV/Å. Atoms tagged 0 stayed where the potentials put them, and those tagged 2 moved as one body. The undoped stacks' and crystalline oxides' values were calculated beforehand in the DFT code, with the same PAW files. A threshold shift is the vacuum step of a blank, which is the same stack with a layer of HfO₂, less this stack's.", "check_against_measurements": "This method missed its check: for six elements, differences between mean shifts were 0.32 V off, where 0.25 was allowed and predicting no change gives 0.44. That supports a large change's direction, and not its size. The other quantities are unchecked. No measured shift was compared for Ac. No measured shift was compared for Pb.", "limits": "There is no silicon channel, gate metal or fixed charge, and the layer was put at the interface by hand. The potentials have no explicit long-range electrostatics. PET-MAD's energies favour large dipoles more than r²SCAN's do, so it probably exaggerates differences between layers. The slab's free faces can set its gap. The melt's height is fixed by an assumed volume for each oxide, which the added thickness mostly repeats.", "note": "This is one small glass. Its step scatters from glass to glass by 0.6 to 1.2 V, depending on the layer, so only the mean of many is a prediction. A state's shares are as the DFT code divides it among the atoms, and another division would give other shares.", "zero_of_the_shifts": "The blank only adds HfO₂ to HfO₂, which should shift nothing, yet its vacuum step lies 0.26 ± 0.05 V from that of the stack with no layer, for an unknown cause. So the zero of these shifts is unsure by about that much, and those from the blank were mostly more negative than the measured ones.", "threshold_shift_of_all_cells_V": {"mean": -0.815, "standard_error": 0.072, "cells": 127, "mean_from_the_stack_with_no_layer": -0.549}, "r2SCAN": {"vacuum_step_hafnia_less_silica_eV": -1.179, "slab_gap_eV": 3.236, "highest_filled_state_shares": {"O": 0.72, "Si": 0.02, "Hf": 0.0, "Ac": 0.03, "Pb": 0.23}, "lowest_empty_state_shares": {"O": 0.4, "Si": 0.0, "Hf": 0.6, "Ac": 0.0, "Pb": 0.0}, "threshold_shift_V": -0.646, "largest_force_left_eV_per_angstrom": 0.169, "dopants": {"Ac": {"effective_coordination_number": 5.37, "oxygen_bond_angstrom": 2.502, "share_of_its_oxygens_on_Si": 0.48, "share_of_its_oxygens_on_Hf": 0.44}, "Pb": {"effective_coordination_number": 2.98, "oxygen_bond_angstrom": 2.295, "share_of_its_oxygens_on_Si": 0.5, "share_of_its_oxygens_on_Hf": 0.33}}, "Si_O_Si_bridges": 43, "oxygens_on_one_Si": 10, "O_O_bonds": 0}, "structure_from_the_learned_potentials": {"cell_angstrom": [10.5, 10.5, 30.0], "elements": "O Si O O O O O O Si Si O O O Si O O O Si O O Si O O O Si Si O Si Si Si Si O O O O O O Si Si O Si O Si O O O O O Si Si O O O Si O O O Si O O Si O Si O O Si Si O O O O O Hf O O O Hf O O O O O O O O O Hf O Hf O O O O O O O Hf O O O O O Hf O Hf O O O Hf O Hf Hf Hf O O O Hf O Hf Hf O O O Hf Hf O Hf O Hf O O Hf O O O Hf O Hf Hf Hf O Hf O O O Ac O O Ac O Ac Pb Ac O O O O O Ac O O Ac Pb", "tags": "1100001100011111010100011011000110001000100101011100010010010101011010002121112222112222121221221112211112122222121211112112212221221111121221111111111111111111111", "positions_angstrom": [[10.116, 3.173, 15.081], [0.768, 1.126, 9.498], [7.84, 9.416, 5.883], [8.157, 5.403, 7.673], [1.144, 0.239, 6.13], [3.814, 4.537, 5.871], [6.096, 8.687, 10.438], [6.486, 0.915, 10.021], [5.002, 1.686, 6.406], [2.759, 5.348, 6.833], [5.724, 2.92, 5.66], [1.653, 0.14, 10.435], [4.146, 10.281, 9.886], [3.066, 10.205, 11.1], [8.676, 2.571, 12.073], [7.669, 6.537, 10.818], [7.448, 3.324, 9.181], [9.821, 3.342, 11.283], [1.737, 1.59, 8.252], [6.182, 7.101, 12.583], [8.158, 5.497, 6.045], [0.932, 2.723, 5.932], [3.029, 6.828, 6.252], [9.431, 4.509, 10.18], [10.107, 8.677, 12.106], [9.995, 9.21, 8.936], [9.892, 8.658, 10.449], [0.742, 3.516, 13.96], [6.322, 9.556, 6.45], [4.019, 7.942, 6.868], [8.679, 4.283, 8.723], [5.178, 5.991, 10.261], [8.802, 7.911, 12.754], [1.177, 5.092, 6.732], [6.14, 9.698, 8.067], [0.122, 8.522, 5.887], [3.138, 8.739, 11.76], [4.744, 5.787, 8.73], [5.435, 4.437, 6.114], [9.903, 0.354, 8.985], [7.838, 6.648, 12.486], [5.652, 0.36, 5.789], [0.051, 3.935, 6.51], [8.132, 5.386, 13.355], [9.838, 3.474, 7.905], [4.956, 3.173, 10.176], [8.956, 8.503, 7.923], [0.882, 7.743, 12.478], [2.48, 7.484, 12.629], [6.09, 2.404, 9.354], [4.578, 7.365, 8.304], [5.369, 8.294, 6.036], [9.338, 4.465, 5.556], [6.161, 7.152, 10.936], [8.583, 6.984, 5.645], [2.973, 9.179, 6.777], [0.439, 2.425, 10.424], [1.333, 9.26, 6.734], [5.412, 1.902, 7.951], [1.535, 2.063, 13.81], [9.041, 8.372, 6.301], [3.37, 0.83, 12.244], [1.845, 1.586, 6.633], [10.099, 10.143, 12.739], [5.596, 4.886, 7.677], [3.166, 1.728, 13.593], [5.719, 10.023, 9.586], [3.397, 1.702, 6.223], [2.903, 6.049, 12.007], [3.217, 5.222, 8.416], [0.969, 8.95, 8.291], [6.674, 5.241, 5.416], [6.447, 7.829, 24.158], [9.69, 3.824, 18.637], [10.403, 6.09, 24.531], [2.22, 9.513, 17.121], [7.962, 9.675, 19.132], [9.255, 2.51, 20.887], [2.345, 9.586, 24.579], [5.15, 9.578, 24.528], [2.663, 4.331, 22.755], [10.444, 4.342, 22.568], [3.958, 9.614, 20.869], [6.942, 8.859, 17.596], [2.345, 6.08, 24.572], [7.919, 0.832, 22.767], [6.445, 0.829, 24.155], [7.591, 9.582, 24.584], [10.484, 4.204, 20.452], [10.45, 0.833, 22.571], [6.88, 3.585, 19.806], [10.395, 2.593, 24.522], [2.669, 0.831, 22.763], [1.531, 4.822, 19.29], [5.2, 7.823, 22.57], [7.922, 7.836, 22.774], [2.55, 9.57, 19.112], [1.444, 0.884, 18.807], [4.055, 4.319, 18.841], [5.193, 4.328, 22.562], [2.339, 2.585, 24.573], [3.929, 0.862, 18.865], [5.234, 0.724, 20.409], [9.195, 9.646, 20.923], [2.687, 2.652, 19.101], [10.452, 7.847, 22.579], [1.178, 9.619, 20.604], [7.916, 4.337, 22.761], [3.783, 6.08, 23.045], [7.586, 2.582, 24.573], [9.034, 6.086, 23.058], [1.196, 4.334, 24.151], [2.97, 6.18, 18.825], [5.198, 0.825, 22.567], [1.515, 7.557, 19.278], [5.148, 6.074, 24.523], [5.239, 7.85, 20.45], [9.317, 0.702, 18.796], [10.365, 7.913, 20.409], [7.082, 6.841, 17.593], [5.144, 2.581, 24.52], [9.034, 7.96, 18.924], [4.048, 8.025, 18.826], [1.201, 7.836, 24.161], [1.196, 0.835, 24.156], [4.008, 6.152, 20.882], [3.785, 9.582, 23.05], [7.591, 6.079, 24.582], [9.029, 2.586, 23.048], [8.515, 5.848, 16.724], [10.401, 9.594, 24.542], [3.78, 2.582, 23.044], [4.278, 2.593, 20.828], [6.279, 6.359, 19.522], [6.484, 9.421, 20.51], [8.175, 2.491, 18.792], [6.688, 0.958, 19.034], [6.441, 4.33, 24.15], [0.12, 0.857, 20.43], [9.038, 9.586, 23.062], [2.67, 7.834, 22.766], [5.31, 4.458, 20.394], [1.341, 2.595, 20.627], [9.666, 6.044, 20.901], [1.602, 4.661, 14.664], [3.976, 5.055, 15.058], [2.648, 6.218, 16.905], [2.076, 2.914, 17.218], [1.17, 1.003, 16.282], [0.355, 3.977, 12.426], [5.702, 1.182, 16.334], [7.904, 0.383, 12.49], [7.678, 3.505, 14.663], [3.495, 0.98, 14.983], [5.427, 3.352, 15.663], [2.992, 7.468, 14.17], [5.564, 6.472, 16.439], [7.041, 1.174, 14.438], [0.252, 5.096, 16.832], [7.767, 2.442, 16.92], [3.786, 3.18, 13.223], [2.969, 3.964, 11.071], [3.92, 8.387, 15.985]]}, "structure_after_r2SCAN": {"cell_angstrom": [10.5, 10.5, 30.0], "elements": "O Si O O O O O O Si Si O O O Si O O O Si O O Si O O O Si Si O Si Si Si Si O O O O O O Si Si O Si O Si O O O O O Si Si O O O Si O O O Si O O Si O Si O O Si Si O O O O O Hf O O O Hf O O O O O O O O O Hf O Hf O O O O O O O Hf O O O O O Hf O Hf O O O Hf O Hf Hf Hf O O O Hf O Hf Hf O O O Hf Hf O Hf O Hf O O Hf O O O Hf O Hf Hf Hf O Hf O O O Ac O O Ac O Ac Pb Ac O O O O O Ac O O Ac Pb", "tags": "1100001100011111010100011011000110001000100101011100010010010101011010002121112222112222121221221112211112122222121211112112212221221111121221111111111111111111111", "positions_angstrom": [[10.29, 3.176, 14.904], [0.74, 1.158, 9.481], [7.84, 9.416, 5.883], [8.157, 5.403, 7.673], [1.144, 0.239, 6.13], [3.814, 4.537, 5.871], [5.959, 8.774, 10.495], [6.422, 0.957, 10.033], [5.002, 1.686, 6.406], [2.759, 5.348, 6.833], [5.724, 2.92, 5.66], [1.614, 0.198, 10.433], [4.077, 10.339, 9.682], [3.067, 10.23, 10.95], [8.711, 2.601, 11.98], [7.708, 6.778, 10.585], [7.448, 3.324, 9.181], [9.827, 3.42, 11.221], [1.737, 1.59, 8.252], [6.313, 6.992, 12.5], [8.158, 5.497, 6.045], [0.932, 2.723, 5.932], [3.029, 6.828, 6.252], [9.429, 4.598, 10.137], [10.163, 8.729, 12.097], [9.995, 9.21, 8.936], [9.947, 8.672, 10.444], [0.896, 3.521, 13.78], [6.322, 9.556, 6.45], [4.019, 7.942, 6.868], [8.679, 4.283, 8.723], [5.209, 6.026, 10.242], [8.825, 7.985, 12.693], [1.177, 5.092, 6.732], [6.14, 9.698, 8.067], [0.122, 8.522, 5.887], [3.109, 8.724, 11.489], [4.744, 5.787, 8.73], [5.435, 4.437, 6.114], [9.903, 0.354, 8.985], [7.991, 6.688, 12.235], [5.652, 0.36, 5.789], [0.051, 3.935, 6.51], [8.498, 5.345, 12.817], [9.838, 3.474, 7.905], [4.936, 3.288, 10.074], [8.956, 8.503, 7.923], [0.918, 7.769, 12.471], [2.53, 7.565, 12.5], [6.067, 2.442, 9.348], [4.578, 7.365, 8.304], [5.369, 8.294, 6.036], [9.338, 4.465, 5.556], [6.168, 7.218, 10.874], [8.583, 6.984, 5.645], [2.973, 9.179, 6.777], [0.409, 2.498, 10.318], [1.333, 9.26, 6.734], [5.412, 1.902, 7.951], [1.671, 2.075, 13.561], [9.041, 8.372, 6.301], [3.512, 0.778, 12.101], [1.845, 1.586, 6.633], [10.189, 10.183, 12.744], [5.596, 4.886, 7.677], [3.308, 1.762, 13.387], [5.669, 10.075, 9.56], [3.397, 1.702, 6.223], [2.978, 6.101, 11.988], [3.217, 5.222, 8.416], [0.969, 8.95, 8.291], [6.674, 5.241, 5.416], [6.776, 7.9, 23.771], [9.949, 3.972, 18.308], [10.732, 6.161, 24.144], [2.515, 9.519, 16.76], [8.278, 9.768, 18.726], [9.571, 2.568, 20.525], [2.674, 9.657, 24.192], [5.479, 9.649, 24.141], [2.993, 4.402, 22.368], [10.773, 4.413, 22.181], [4.259, 9.67, 20.49], [7.272, 8.988, 17.186], [2.675, 6.152, 24.186], [8.249, 0.903, 22.38], [6.775, 0.9, 23.768], [7.921, 9.654, 24.197], [10.801, 4.288, 20.074], [10.78, 0.904, 22.184], [7.21, 3.698, 19.571], [10.725, 2.665, 24.135], [2.999, 0.902, 22.376], [1.88, 4.873, 18.98], [5.53, 7.894, 22.183], [8.251, 7.907, 22.387], [2.85, 9.591, 18.726], [1.769, 0.907, 18.465], [4.366, 4.344, 18.434], [5.522, 4.399, 22.175], [2.669, 2.656, 24.186], [4.259, 0.938, 18.463], [5.516, 0.787, 20.022], [9.493, 9.735, 20.535], [2.926, 2.749, 18.689], [10.781, 7.918, 22.192], [1.474, 9.669, 20.232], [8.245, 4.408, 22.374], [4.113, 6.151, 22.658], [7.916, 2.654, 24.186], [9.363, 6.157, 22.671], [1.525, 4.406, 23.764], [3.293, 6.226, 18.384], [5.528, 0.896, 22.18], [1.841, 7.595, 18.92], [5.478, 6.145, 24.136], [5.538, 7.904, 20.04], [9.634, 0.812, 18.361], [10.683, 7.985, 20.007], [7.245, 6.973, 17.116], [5.474, 2.652, 24.133], [9.415, 8.096, 18.495], [4.356, 8.086, 18.428], [1.531, 7.907, 23.774], [1.526, 0.906, 23.769], [4.344, 6.208, 20.516], [4.114, 9.653, 22.663], [7.921, 6.15, 24.195], [9.359, 2.657, 22.661], [8.614, 5.928, 16.232], [10.731, 9.665, 24.155], [4.109, 2.653, 22.657], [4.57, 2.656, 20.469], [6.539, 6.438, 19.052], [6.784, 9.46, 20.08], [8.455, 2.618, 18.489], [7.023, 1.065, 18.753], [6.771, 4.401, 23.763], [0.425, 0.913, 20.035], [9.367, 9.657, 22.675], [3.0, 7.905, 22.379], [5.574, 4.507, 20.011], [1.621, 2.647, 20.247], [9.969, 6.129, 20.53], [1.765, 4.705, 14.386], [4.154, 5.304, 14.572], [2.824, 6.165, 16.552], [2.191, 2.972, 16.899], [1.25, 0.983, 16.005], [0.452, 4.012, 12.274], [5.829, 1.451, 16.15], [7.971, 0.427, 12.43], [7.862, 3.693, 14.422], [3.65, 1.03, 14.774], [5.598, 3.589, 15.295], [3.155, 7.736, 13.983], [5.671, 6.779, 16.018], [7.249, 1.274, 14.29], [0.485, 5.229, 16.483], [7.888, 2.689, 16.688], [3.888, 3.2, 12.961], [2.872, 4.012, 10.935], [4.327, 8.783, 15.518]]}, "run_times": ["melt and quench of 2 cells with the learned potential PET-MAD, 64 runs (163 atoms): 2,033 to 6,212 s each on 4 vCPUs (AMD EPYC, Intel Xeon).", "r²SCAN relaxation, 128 runs (163 atoms): 341 to 1,994 s each on 16 vCPUs (AMD EPYC, Intel Xeon).", "HSE06 single point, 4 runs (163 atoms): 802 to 1,280 s each on 16 vCPUs (AMD EPYC, Intel Xeon)."]}